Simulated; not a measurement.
{"formula": "Al2SbAs", "space_group": "P-4m2", "property": "a dopant's or impurity's charge states, levels and formation energy", "of": {"defect": "interstitial Ni"}, "series": ["Guests between the atoms in Al2SbAs (P-4m2)", "Ni between the atoms in different crystals"], "results": {"r²SCAN+rVV10": {"method": {"name": "r²SCAN+rVV10 supercell at one k-point, searched from several starting structures in PBEsol, corrected for its size, and set against HSE06's band edges, with the energies of the states that are stable or nearly so from a larger supercell of 96 atoms at four k-points", "program": "VASP 6.6.1 for the supercells and the alignment of the band edges, and our DFT code for the host's permittivities, gap in HSE06 and competing phases, with our own scripts for the search, the relaxations and the size correction", "known_error": "As it's run here, against 10 measured levels of interstitials (all in Si or Ge), this method was 0.08 eV off on average, or 7% of the gap (18% at worst), where guessing mid-gap is 27% off. Any that it didn't find in the gap (2) count as at its edge. That passed our mark. The tests of the method as it's run here weren't blind: the calculation, and our rules for which values count, were refined after results on those cases had been seen, though nothing was fitted to them. Formation energies were checked only for 8 interstitial 3d metals in Si, and were 0.43 eV (16%) from measured ones on average, and mostly too low.", "formation_energies": "They are VASP's, all raised by 0.03 eV, which is our DFT code's difference from it on single points at a charge of 0, each with its own elements. That is because VASP's PAW files here are lighter."}, "values": {"host_band_gap_in_HSE06_eV": 1.33, "stable_charges": [2, 1, 0], "transition_levels": [{"charges": "+2/+1", "above_valence_band_eV": 0.01, "below_conduction_band_eV": 1.33}, {"charges": "+1/0", "above_valence_band_eV": 0.31, "below_conduction_band_eV": 1.02}], "formation_energy_with_fermi_level_at_valence_band_top_eV": {"+2": 1.73, "+1": 1.73, "0": 2.04, "-1": 3.8, "-2": 5.32}, "formation_energy_with_fermi_level_in_mid_gap_eV": 2.04, "growth_for_these_energies": {"favours_the_defect": "most", "chemical_potentials_from_elements_at_0_K_eV": {"Ni": -0.86}, "in_equilibrium_with": ["the phases into which the crystal would decompose, in its place", "elemental Sb", "solid AlSb from the Materials Project", "solid Ni₃Al₄ from the Materials Project"]}, "unpaired_electrons": {"+2": 2, "+1": 1, "0": 0}, "capture_of_a_carrier": {"check_of_the_relaxation_energy": {"method": "r²SCAN+rVV10 in VASP, on its own structures, corrected for each cell's size", "in_the_first_supercell_at_one_k_point_eV": 0.14, "in_96_atoms_with_four_k_points_eV": 0.13}, "charge_before": 1, "captures": "electron", "zero_phonon_line_eV": 1.02, "relaxation_energy_eV": 0.14, "mean_phonon_energy_meV": 35, "huang_rhys_factor": 4.0, "classical_barrier_to_nonradiative_capture_eV": 1.36, "emission_peak_if_radiative_eV": 0.88, "emission_width_at_300_K_eV": 0.22}}, "bader_charges": {"method": "Bader's partition of r²SCAN+rVV10's density in our DFT code, on VASP's structures and spins, in units of e. They are usually much smaller than formal charges.", "by_the_cell's_charge": {"+2": {"guest": 0.24, "nearest_neighbours": [{"element": "Al", "count": 4, "mean_charge": 1.98, "in_the_perfect_crystal": 1.99}, {"element": "Sb", "count": 4, "mean_charge": -1.73, "in_the_perfect_crystal": -1.91}, {"element": "As", "count": 2, "mean_charge": -1.93, "in_the_perfect_crystal": -2.06}]}, "+1": {"guest": -0.36, "nearest_neighbours": [{"element": "Al", "count": 3, "mean_charge": 1.98, "in_the_perfect_crystal": 1.99}, {"element": "Sb", "count": 1, "mean_charge": -1.48, "in_the_perfect_crystal": -1.91}, {"element": "As", "count": 2, "mean_charge": -1.89, "in_the_perfect_crystal": -2.06}]}, "0": {"guest": -0.52, "nearest_neighbours": [{"element": "Al", "count": 3, "mean_charge": 1.99, "in_the_perfect_crystal": 1.98}, {"element": "Sb", "count": 1, "mean_charge": -1.73, "in_the_perfect_crystal": -1.91}, {"element": "As", "count": 2, "mean_charge": -1.91, "in_the_perfect_crystal": -2.06}]}}}, "second_code": {"method": "Our DFT code repeated the stable states in r²SCAN+rVV10 as single points on VASP's structures and spins, with its own PAW files and its own energies of the elements. It then searched each for a lower electronic state, with the spin free and the atoms held. The structures, the band edges, any change in a larger supercell and any hydrogen-like estimate are taken from the first calculation, so those aren't checked.", "levels_above_valence_band": {"(+2/+1)": {"VASP_eV": 0.01, "dft_eV": 0.03, "difference_as_percent_of_the_gap": 1.8}, "(+1/0)": {"VASP_eV": 0.31, "dft_eV": 0.33, "difference_as_percent_of_the_gap": 1.4}}, "formation_energy_from_the_elements_in_mid_gap": {"VASP_eV": 1.15, "dft_eV": 1.19, "difference_as_percent": 2.9}, "search_by_charge": {"+2": "It found no state more than 0.05 eV lower.", "+1": "It found no state more than 0.05 eV lower.", "0": "It found no state more than 0.05 eV lower."}}, "g0w0": {"method": "Our DFT code ran G₀W₀ from r²SCAN, without spin–orbit coupling, on the host's own cell, with a k-mesh of 4×4×3, and on the defect's closed shells, with the supercell's 48 sites and one k-point. A closed shell's quasiparticle gives the level with the atoms held, and our own code corrects that for the cell's size, taking its charge as a point. VASP's energy of the relaxation that follows is added where an electron leaves, and subtracted where one arrives. A level that takes several electrons at once is the mean of its steps. These levels weren't converged in the cell's size or checked against measurements, and a d or f level can depend strongly on the functional from which G₀W₀ starts.", "host's_gap_eV": 1.6, "levels": {"(+1/0)": {"r²SCAN+rVV10's_level_as_percent_of_HSE06's_gap": 23, "G₀W₀'s_level_above_its_valence_band_eV": 0.45, "as_percent_of_its_gap": 28, "steps": [{"from_charge": 0, "to_charge": 1, "G₀W₀'s_level_with_the_atoms_held_eV": 0.25, "r²SCAN+rVV10's_relaxation_energy_eV": 0.18, "change_in_a_larger_supercell_eV": 0.02}]}}}}, "HSE06": {"method": {"name": "HSE06 supercell at one k-point, with the atoms relaxed from where r²SCAN+rVV10 left them after a search in PBEsol, and also from where the other hybrid did, and corrected for its size, with r²SCAN+rVV10's changes of energy in a larger supercell of 96 atoms at four k-points", "program": "Our DFT code, after the semilocal runs in VASP 6.6.1, with our own scripts for the search, the relaxations and the size correction", "known_error": "As it's run here, against 9 measured levels of interstitials (all in Si or Ge), this method was 0.13 eV off on average, or 12% of the gap (28% at worst), where guessing mid-gap is 26% off. Any that it didn't find in the gap (2) count as at its edge. That missed our pass mark, since it lacked over a fifth of the levels. It gave no value for 1 more. The tests of the method as it's run here weren't blind: the calculation, and our rules for which values count, were refined after results on those cases had been seen, though nothing was fitted to them."}, "values": {"host_band_gap_eV": 1.34, "stable_charges": [1, 0], "transition_levels": [{"charges": "+1/0", "above_valence_band_eV": 0.47, "below_conduction_band_eV": 0.87}], "capture_of_a_carrier": {"check_of_the_relaxation_energy": {"method": "r²SCAN+rVV10 in VASP, on its own structures, corrected for each cell's size", "in_the_first_supercell_at_one_k_point_eV": 0.14, "in_96_atoms_with_four_k_points_eV": 0.13}, "charge_before": 1, "captures": "electron", "zero_phonon_line_eV": 0.87, "relaxation_energy_eV": 0.21, "mean_phonon_energy_meV": 36, "huang_rhys_factor": 5.9, "classical_barrier_to_nonradiative_capture_eV": 0.5, "emission_peak_if_radiative_eV": 0.65, "emission_width_at_300_K_eV": 0.27}}}, "DD-RSH-CAM": {"method": {"name": "DD-RSH-CAM supercell at one k-point, with the atoms relaxed from where r²SCAN+rVV10 left them after a search in PBEsol, and corrected for its size, with r²SCAN+rVV10's changes of energy in a larger supercell of 96 atoms at four k-points", "program": "Our DFT code, after the semilocal runs in VASP 6.6.1, with our own scripts for the search, the relaxations and the size correction", "known_error": "As it's run here, against 9 measured levels of interstitials (all in Si or Ge), this method was 0.23 eV off on average, or 20% of the gap (54% at worst), and mostly too high, where guessing mid-gap is 26% off. Any that it didn't find in the gap (2) count as at its edge. That missed our pass mark, since it lacked over a fifth of the levels. It gave no value for 1 more. The tests of the method as it's run here weren't blind: the calculation, and our rules for which values count, were refined after results on those cases had been seen, though nothing was fitted to them."}, "values": {"stable_charges": null, "transition_levels": null}}}, "agreement": "The functionals r²SCAN+rVV10 and HSE06 agree that this defect can turn positive (a donor level), but not on its charges: in r²SCAN+rVV10 it is stable at a charge of +2, +1 and 0; in HSE06 at +1 and 0. A level counts here however deep it is, and needn't dope the crystal. The defect has no settled list of charges in DD-RSH-CAM. The one level that can be compared is (+1/0): r²SCAN+rVV10 and HSE06 put it 23% and 35% of the way up their gaps, and differ by 12% of the gap. Levels that aren't settled in DD-RSH-CAM are left out of this comparison, and may differ more. These results aren't independent: the hybrids start from r²SCAN+rVV10's structures and spins, or from each other's, and try no other charge, and r²SCAN+rVV10 takes HSE06's band edges.", "formation_energy_from_the_elements_in_mid_gap": {"about": "The guest comes from its element at 0 K, and any atom that it replaces returns to its own, so no compound limits their chemical potentials. The Fermi level is in the middle of HSE06's gap, and each method has its own lowest charge there. The elements have r²SCAN's structures and magnetic orders in each method, but for weak moments and moves worth under 0.05 eV, and any change that r²SCAN found in a larger supercell is added in each. Unless it's noted otherwise, the r²SCAN and rev-vdW-DF2 values are VASP's, shifted by our DFT code's difference from it on single points in r²SCAN. The HSE06 value comes from the same code and supercells as its levels, with no dispersion forces. The rev-vdW-DF2 value comes from single points in VASP on r²SCAN's structures and spins, at each charge within 0.5 eV of the lowest in r²SCAN. HSE06's and rev-vdW-DF2's formation energies haven't been checked against measurements. HSE06's value rests on elemental Ni, and a hybrid is poorly suited to a magnetic metal.", "r²SCAN+rVV10": {"program": "VASP, shifted towards our DFT code", "charge": 0, "energy_eV": 1.19}, "HSE06": {"program": "our DFT code", "charge": 0, "energy_eV": 0.89, "by_charge_with_fermi_level_at_valence_band_top_eV": {"+1": 0.42, "0": 0.89}}, "rev-vdW-DF2": {"program": "VASP, shifted towards our DFT code", "charge": 0, "energy_eV": 1.08}, "agreement": {"on_the_sign": "they agree", "spread_eV": 0.3, "spread_as_percent_of_the_mean_size": 28}}, "explaining_quantities": {"about": "These are for the first supercell, and the charges that came out stable, except those whose energy is only an estimate. Each functional relaxes from the last one's structure, and stops once it's predicted to gain under 8 meV more (16 in r²SCAN, after its first step), so distances may be a few hundredths of an Å off its own minimum, or still the last one's. One k-point can split bonds that should be equal, by as much as 6% for a soft centre in a narrow gap, and so a splitting of that size doesn't show a real distortion. A guest's move off its site may be false too. Orbitals are Kohn–Sham ones at the supercell's one k-point, which misses the band edges, and count from that functional's own valence-band top with no correction for the cell's charge, so they aren't transition levels. The nearest atoms needn't all be bonded.", "host_band_edges_on_r²SCAN+rVV10's_structure_with_the_mean_potentials_aligned": {"r²SCAN+rVV10": {"valence_band_top_eV": 0.0, "conduction_band_bottom_eV": 1.02}, "HSE06": {"valence_band_top_eV": -0.25, "conduction_band_bottom_eV": 1.08}}, "host_static_permittivity_in_r²SCAN_principal_values": [11.1, 11.1, 11.2], "r²SCAN+rVV10": {"moments_and_shares": "within VASP's atomic spheres", "by_charge": {"+2": {"nearest_atoms_Å": {"Al": [2.69, 2.72, 2.75, 2.76], "As": [2.87, 2.96], "Sb": [2.91, 2.92, 2.93, 2.93]}, "largest_move_of_a_host_atom_Å": 0.11, "the_cell's_moment_μB": 2, "moment_on_the_guest_μB": 1.1, "highest_filled_orbital": {"eV": -0.36, "percent_on_the_guest": 5}, "lowest_empty_orbital": {"eV": 0.09, "percent_on_the_guest": 75}}, "+1": {"no_atom_moved_in_this_functional": true, "nearest_atoms_Å": {"As": [2.44, 2.44], "Al": [2.48, 2.49, 2.49], "Sb": [2.51]}, "largest_move_of_a_host_atom_Å": 0.12, "the_cell's_moment_μB": 1, "moment_on_the_guest_μB": 0.42, "highest_filled_orbital": {"eV": -0.24, "percent_on_the_guest": 16}, "lowest_empty_orbital": {"eV": 0.29, "percent_on_the_guest": 53}}, "0": {"no_atom_moved_in_this_functional": true, "nearest_atoms_Å": {"As": [2.41, 2.43], "Al": [2.41, 2.47, 2.49], "Sb": [2.58]}, "largest_move_of_a_host_atom_Å": 0.1, "the_cell's_moment_μB": 0, "highest_filled_orbital": {"eV": 0.07, "percent_on_the_guest": 59}, "lowest_empty_orbital": {"eV": 1.41, "percent_on_the_guest": 14}}}}, "HSE06": {"moments_and_shares": "Hirshfeld's and Voronoi's, in our DFT code", "by_charge": {"+1": {"nearest_atoms_Å": {"As": [2.46, 2.46], "Sb": [2.5], "Al": [2.55, 2.56, 2.56]}, "largest_move_of_a_host_atom_Å": 0.11, "the_cell's_moment_μB": 1, "moment_on_the_guest_μB": 0.76, "highest_filled_orbital": {"eV": -0.34, "percent_on_the_guest": 2}, "lowest_empty_orbital": {"eV": 1.45, "percent_on_the_guest": 50}}, "0": {"nearest_atoms_Å": {"Al": [2.41, 2.47, 2.49], "As": [2.41, 2.43], "Sb": [2.58]}, "largest_move_of_a_host_atom_Å": 0.1, "the_cell's_moment_μB": 0, "highest_filled_orbital": {"eV": -0.06, "percent_on_the_guest": 24}, "lowest_empty_orbital": {"eV": 1.77, "percent_on_the_guest": 4}}}}}, "structure": {"host": {"relaxed_in": "r²SCAN+rVV10", "relaxed_by": "our DFT code", "cell": {"a": 4.179, "c": 5.918}, "sites": [["Al", "2g", 0, 0.5, 0.2691], ["Sb", "1a", 0, 0, 0], ["As", "1c", 0.5, 0.5, 0.5]], "starting_structure": "an ordered model of a disordered alloy, made by putting other elements into a structure from the Materials Project or the Crystallography Open Database and relaxing it with the learned potential PET-OMat"}, "defect_in_r²SCAN+rVV10": {"supercell_vectors_Å": [[-4.179, -8.358, -5.918], [4.179, -8.358, 5.918], [-8.358, 4.179, 5.918]], "the_16_nearest_atoms_from_the_guest_by_charge_Å": {"+2": [["Al", 2.16, 0.01, 1.61], ["Al", -2.18, 0.0, 1.62], ["Al", -0.02, -2.16, -1.7], ["Al", -0.01, 2.17, -1.71], ["As", -0.01, -0.01, 2.87], ["Sb", 2.04, -2.06, -0.05], ["Sb", -2.06, 2.06, -0.03], ["Sb", 2.06, 2.07, -0.07], ["Sb", -2.07, -2.08, -0.04], ["As", -0.01, 0.01, -2.96], ["Al", -0.03, 2.11, 4.26], ["Al", -0.01, -2.13, 4.28], ["Al", -2.13, 0.0, -4.35], ["Al", 2.11, 0.01, -4.36], ["Al", 2.05, -4.18, 1.57], ["Al", 2.05, 4.19, 1.56]], "+1": [["As", 0.82, -2.09, 0.95], ["As", 0.83, 2.09, 0.94], ["Al", 0.74, 0.01, 2.37], ["Al", -1.35, -2.07, -0.33], ["Al", -1.35, 2.07, -0.33], ["Sb", -1.32, 0.0, -2.13], ["Sb", 2.84, 0.0, -2.0], ["Al", 2.9, -2.1, -0.43], ["Al", 2.9, 2.1, -0.43], ["Al", 0.82, 0.0, -3.68], ["Al", -3.41, -0.01, 2.31], ["As", -3.44, -2.1, 0.96], ["As", -3.45, 2.09, 0.97], ["Sb", -1.35, 0.01, 3.93], ["Sb", -1.33, -4.13, -2.02], ["Sb", -1.33, 4.13, -2.02]], "0": [["As", -2.09, -0.84, -0.84], ["Al", -0.01, -0.8, -2.27], ["As", 2.1, -0.86, -0.86], ["Al", -2.03, 1.31, 0.5], ["Al", 2.07, 1.3, 0.48], ["Sb", 0.04, 1.33, 2.21], ["Sb", 0.02, -2.84, 2.12], ["Al", -2.08, -2.91, 0.53], ["Al", 2.1, -2.92, 0.52], ["Al", 0.02, -0.79, 3.75], ["Al", 0.01, 3.35, -2.19], ["Sb", 0.01, 1.3, -3.83], ["As", -2.08, 3.4, -0.83], ["As", 2.1, 3.4, -0.84], ["Al", -4.19, -0.72, -2.21], ["Sb", 0.02, -2.91, -3.81]]}}}, "notes": {"on all the methods": ["Charges from +4 to −2 were calculated, in a supercell of 48 atoms whose images lie 11.1 Å apart. There, at one mean-value k-point, away from Γ, VASP relaxed 166 defect structures with PBEsol, and then, with r²SCAN+rVV10, the best at each charge that the defect held. A relaxation stops, often at its first step in the second functional, once it is predicted to gain under 4 meV more in the first or 8 meV in the second (16 after its first step), and that gain is counted. One that runs out of steps may have up to 50 meV left. The size correction (after Kumagai and Oba) uses a static permittivity of 11.1 to 11.2 by axis. Of the structures in PBEsol, 96 began from random places, at charges of +2, +1, 0 and −1, and four of these came to no usable end. An earlier best structure at each such charge was also relaxed further in PBEsol, towards a tolerance of 0.2 meV. Where PBEsol left other forms near the best there, the lowest few were relaxed in r²SCAN+rVV10 too. Last, six in PBEsol began from the best structure of a nearby charge. That stage, with its finds carried to nearby charges, lowered the first supercell's own state by 0.09 eV at 0 and 0.07 eV at −1. Since the first supercell's size can decide between close structures, four more of them, at charges of +1 and 0, were relaxed in r²SCAN+rVV10 in a larger one too. No clearly lower state came of that.", "Only its likeliest places and some random ones were calculated, so a lower one may have been missed.", "A guest that takes a host atom's site, and leaves that atom between the others, can count as this defect too, but the search often misses such forms. The values aren't compared with those of the two as separate defects, which may cost less.", "Every value leaves out spin–orbit coupling, which in r²SCAN+rVV10 narrows the host's gap by 0.17 eV (17%).", "The host was relaxed with its symmetry kept. On a coarser k-mesh that both codes took, VASP's gap with the supercell's PAW files differs from our DFT code's in HSE06 by +0.025 eV (+1.9%), and in DD-RSH-CAM by +0.101 eV (+7.2%). The conduction-band bottom is set by our DFT code's gap, so depths below it from VASP's cells would change by as much against VASP's own.", "DD-RSH-CAM's share of exact exchange comes from the electronic permittivity in r²SCAN, and wasn't made self-consistent. Fitted to the screening in the random-phase approximation on r²SCAN's bands, its inverse range is 1.17 Å⁻¹.", "The search can still miss a lower structure. In 91 settled defects of a random sample, twelve further random starting structures at each charge that they held lowered the least energy at some Fermi level by over 0.1 eV in 11, in r²SCAN's first supercell. The median of those falls was 0.4 eV (17% of the gap), and the largest 1.9 eV. Counting unstable charges too, 27 of 424 states fell by over 0.1 eV. This record's search had one more round than was tested there, and how often that still misses a structure wasn't measured.", "At a charge of 0 and −1, the search's last stage replaced its earlier state, for a gain of under 0.5 eV. That earlier state could still be the lower in a larger supercell or a hybrid.", "To scale any error here, 0.1 eV is 7.5% of this crystal's gap in HSE06. The tests and other runs of ours that the methods' notes cite mostly used earlier builds of the programs."], "on r²SCAN+rVV10": ["Aligned by the mean electrostatic potential, HSE06's valence-band top lies 0.25 eV below r²SCAN+rVV10's, and its conduction-band bottom 0.06 eV above r²SCAN+rVV10's, whose gap is 1.02 eV with the supercell's settings. Unless it is said below, a deep level stays put while those edges move, so its depth changes by that edge's shift.", "With r²SCAN+rVV10, VASP also relaxed the states that are stable or nearly so in a larger supercell, of 96 atoms whose images lie 14.5 Å apart, and corrected them likewise. That changed their energies by −0.03 eV at +2, +0.02 eV at +1 and +0.04 eV at 0. In that cell they and the perfect crystal were last relaxed with four k-points in place of one, which by itself changed their energies by up to 0.05 eV. The results include those changes, while the structures and the relaxation that follows a capture are the first cell's. Any other charge takes the change of the nearest one that was repeated. Counting from the valence-band top, the first cell alone gave (+1/0) at 0.29 eV.", "No negative state was found to be stable in the gap (though the crossing (0/−1) lies only 0.43 eV inside the conduction band).", "At a charge of +2, with two unpaired electrons and 70% of the atoms' spin on one Ni, it has 4 Al at 2.69 to 2.76 Å, 2 As at 2.87 to 2.96 Å and 4 Sb at 2.91 to 2.93 Å. At a charge of +1, with one unpaired electron and 57% of the atoms' spin on one Ni, it has 2 As at 2.44 Å, 3 Al at 2.49 Å and 1 Sb at 2.51 Å. At a charge of 0, it has 3 Al at 2.41 to 2.49 Å, 2 As at 2.42 Å and 1 Sb at 2.58 Å.", "At a charge of −2 it or the atoms near it can rearrange, but the best such structure that was found misses being stable by 0.61 eV where it comes nearest: it has 4 Al at 2.35 Å, 2 As at 2.50 to 2.54 Å and 1 Sb at 2.63 Å, and one Al atom has moved 1.1 Å towards it.", "These energies put the crystal 37 meV per atom above its competing phases of other formulas, so it is taken as level with them, which narrows the chemical potentials' range or fixes them. From its element at 0 K, whatever else that would form, it costs 0.86 eV less.", "At a charge of +1 the defect can capture an electron from the conduction-band bottom, which frees 1.02 eV. The atoms then move, by 1.3 amu^½ Å in mass-weighted distance, and give 0.14 eV to phonons, so the emission peaks at 0.88 eV. Of that relaxation, 0.03 eV is the correction for the cell's size, mostly for the ions' polarisation beyond it. The motion and its forces are only those within the cell. By the forces that set off that motion, the phonons' mean energy is 35 meV, and so the Huang–Rhys factor is 4.0. That makes the band 0.17 eV wide at half its height in the cold, and 0.22 eV at 300 K. The two states' parabolas cross 1.4 eV up, which is the classical barrier to capture without light. Any error in HSE06's gap passes into these energies. The two charges' structures weren't found in matching places and orientations, and copies that are alike in the crystal can differ in energy in this supercell at its one k-point. So the final state was relaxed again from its copy nearest the initial structure, and ended 0.08 eV higher. The forces lead towards that copy, so the relaxation and distance above are to it. Stiff modes rule the phonons' mean energy, so the Huang–Rhys factor is a lower bound. This isn't the light of a transition within Ni's own d or f shells, which wasn't calculated. In our tests of an earlier version of this method in GaN, emission peaks were 0.15 to 0.9 eV too low, or 4 to 26% of its gap.", "Where Ni has a partly filled d or f shell, its levels are less sure, since r²SCAN misplaces such a shell. That near the valence-band top, and at so high a charge, (+2/+1) may not lie in the gap at all, given the error of the correction for the cell's size.", "With the Fermi level at the valence-band top, the formation energy is 3.68 eV at a charge of +4. By these runs that charge is never stable, and in a larger cell the defect may not keep it.", "The level (+2/+1) lies inside r²SCAN's own valence band, and would leave the gap if it moved with that edge to HSE06's.", "The chemical potentials rest on energies at 0 K in r²SCAN+rVV10, by our DFT code, of the elements, the host and any competing phases, each relaxed within its symmetry and searched for lower magnetic states in small cells. Those phases were picked from lists of known and predicted crystals by earlier calculations and learned potentials' estimates, so one may have been missed. Unmeasured cells that seem to be only the host with a little of the guest weren't counted.", "Only the nearest neighbours are listed, so longer bonds may be left out."], "on HSE06": ["Our DFT code then relaxed the perfect cell and nine of the defect's structures in HSE06, on the same lattice but without dispersion forces. The perfect cell's atoms moved by up to 0.01 Å, which gained 0.01 eV, and the defect's structures were given the same moves beforehand. The valence-band top and the gap of 1.34 eV are HSE06's by our DFT code for the crystal's own cell, whose atoms were relaxed likewise, but on a k-mesh and with its symmetry kept. That widened the gap by 0.01 eV.", "At each structure's end our DFT code searched for a lower electronic state, with the net spin free. The atoms were held in that search, so it can miss a state that is lower only once they have moved. For the states that count it found none more than 0.03 eV lower.", "At a charge of +1 the defect was also relaxed from the structure and spin that it has in DD-RSH-CAM, which gave no clearly lower state that it holds tightly.", "With r²SCAN+rVV10, VASP also relaxed the states that are stable or nearly so in a larger supercell, of 96 atoms whose images lie 14.5 Å apart, and corrected them likewise. That changed their energies by −0.03 eV at +2, +0.02 eV at +1 and +0.04 eV at 0. In that cell they and the perfect crystal were last relaxed with four k-points in place of one, which by itself changed their energies by up to 0.05 eV. HSE06 wasn't run in that cell, and its energies at those charges are given the same changes. Any other charge takes the change of the nearest one that was repeated.", "As the Fermi level rises through the gap, the defect's charge goes from +1 to 0. (+1/0) lies 0.47 eV above the valence-band top and 0.87 eV below the conduction-band bottom. No negative state was found to be stable in the gap.", "Counting from the valence-band top, the study from r²SCAN+rVV10's energies, in HSE06's gap of 1.33 eV on r²SCAN's structure, has (+2/+1) at 0.01 eV; (+1/0) at 0.31 eV.", "At a charge of +1, with one unpaired electron and 75% of the atoms' spin on one Ni, it has 2 As at 2.46 Å, 1 Sb at 2.50 Å and 3 Al at 2.56 Å. At a charge of 0, it has 3 Al at 2.41 to 2.49 Å, 2 As at 2.42 Å and 1 Sb at 2.58 Å.", "At a charge of −2 it can rearrange, but the best such structure that was found misses being stable by 0.73 eV where it comes nearest: it has 4 Al at 2.33 to 2.37 Å, 2 As at 2.50 to 2.54 Å and 1 Sb at 2.62 Å, and one Al atom has moved 1.1 Å towards it.", "In HSE06 some of the charge is in a band at a charge of +4, so that state is left out.", "The defect's own relaxation in HSE06 gained 0.02 eV at +2, 0.07 eV at +1, 0.01 eV at 0, 0.02 eV at −1 and 0.02 eV at −2.", "At a charge of +1 the defect can capture an electron from the conduction-band bottom, which frees 0.87 eV. The atoms then move, by 1.7 amu^½ Å in mass-weighted distance, and give 0.21 eV to phonons, so the emission peaks at 0.65 eV. Of that relaxation, 0.03 eV is the correction for the cell's size, mostly for the ions' polarisation beyond it. The motion and its forces are only those within the cell. By the forces that set off that motion, the phonons' mean energy is 36 meV, and so the Huang–Rhys factor is 5.9. That makes the band 0.21 eV wide at half its height in the cold, and 0.27 eV at 300 K. The two states' parabolas cross 0.50 eV up, which is the classical barrier to capture without light. Any error in HSE06's gap passes into these energies. The two charges' structures weren't found in matching places and orientations, and copies that are alike in the crystal can differ in energy in this supercell at its one k-point. So the final state was relaxed again from its copy nearest the initial structure, and ended 0.07 eV higher. The forces lead towards that copy, so the relaxation and distance above are to it. Stiff modes rule the phonons' mean energy, so the Huang–Rhys factor is a lower bound. This isn't the light of a transition within Ni's own d or f shells, which wasn't calculated. This hybrid's light, as it's calculated here, wasn't checked against measurement.", "Where Ni has a partly filled d or f shell, its levels are less sure, since its starting structures and spins come from semilocal functionals, and a hybrid too can misplace such a shell.", "Only the nearest neighbours are listed, so longer bonds may be left out."], "on DD-RSH-CAM": ["Our DFT code then relaxed the perfect cell and eight of the defect's structures in DD-RSH-CAM, on the same lattice but without dispersion forces. The perfect cell's atoms moved by up to 0.01 Å, which gained 0.00 eV, and the defect's structures were given the same moves beforehand. The valence-band top and the gap of 1.42 eV are DD-RSH-CAM's by our DFT code for the crystal's own cell, whose atoms were relaxed likewise, but on a k-mesh and with its symmetry kept. That widened the gap by 0.01 eV. DD-RSH-CAM's share of exact exchange falls from 100% at short range to 11% at long range, which is the inverse of the crystal's electronic permittivity, and is half way between at 0.4 Å.", "At each structure's end our DFT code searched for a lower electronic state, with the net spin free. The atoms were held in that search, so it can miss a state that is lower only once they have moved. At a charge of 0 that search didn't finish.", "With r²SCAN+rVV10, VASP also relaxed the states that are stable or nearly so in a larger supercell, of 96 atoms whose images lie 14.5 Å apart, and corrected them likewise. That changed their energies by −0.03 eV at +2, +0.02 eV at +1 and +0.04 eV at 0. In that cell they and the perfect crystal were last relaxed with four k-points in place of one, which by itself changed their energies by up to 0.05 eV. DD-RSH-CAM wasn't run in that cell, and its energies at those charges are given the same changes. Any other charge takes the change of the nearest one that was repeated.", "Its levels in DD-RSH-CAM aren't settled, since not every run finished soundly.", "Counting from the valence-band top, the study from r²SCAN+rVV10's energies, in HSE06's gap of 1.3 eV, has (+2/+1) at 0.01 eV; (+1/0) at 0.31 eV. That puts (+2/+1) 1.32 eV and (+1/0) 1.02 eV below HSE06's conduction-band bottom.", "These further numbers aren't settled. A state at a charge of −1 isn't counted, since our DFT code's search led to an electronic state 0.39 eV lower, for which there is no sound result. If it is counted, then by DD-RSH-CAM's own states, at +4, +2, +1, 0, −1 and −2, (+2/+1) lies 0.64 eV above the valence-band top, and the uncounted state at a charge of −1 misses being stable by 0.88 eV. The energy of so spread an electron depends on the cell. At its one k-point, the perfect crystal's lowest empty level lies 0.47 eV above the conduction-band bottom, and the electron gains up to 0.18 eV by exchange with itself."]}, "run_times": ["HSE06 single point, with a search for lower states, in our DFT code, 2 runs (48 to 49 atoms): 142 to 197 s each on 8 vCPUs (Intel Xeon).", "HSE06 relaxation, with a search for lower states, in our DFT code, 11 runs (48 to 49 atoms): 181 to 1,097 s each on 8 vCPUs (AMD EPYC, Intel Xeon).", "HSE06 band edges of the host in our DFT code, 2 runs (4 atoms): 6 s each on 16 vCPUs (AMD EPYC).", "HSE06 relaxation of the host's own cell in our DFT code (4 atoms): 9 s on 8 vCPUs (AMD EPYC).", "DD-RSH-CAM single point, with a search for lower states, in our DFT code (48 atoms): 254 s on 8 vCPUs (Intel Xeon).", "DD-RSH-CAM relaxation, with a search for lower states, in our DFT code, 9 runs (48 to 49 atoms): 280 to 13,672 s each on 8 vCPUs (AMD EPYC, Intel Xeon).", "DD-RSH-CAM band edges of the host in our DFT code, 2 runs (4 atoms): 7 s each on 16 vCPUs (AMD EPYC).", "DD-RSH-CAM relaxation of the host's own cell in our DFT code (4 atoms): 16 s on 8 vCPUs (Intel Xeon).", "HSE06 single point of a reference in our DFT code (1 atoms): 94 s on 8 vCPUs (AMD EPYC).", "r²SCAN+rVV10 single point, with a search for lower states, in our DFT code, 4 runs (48 to 49 atoms): 50 to 172 s each on 8 vCPUs (AMD EPYC, Intel Xeon).", "r²SCAN+rVV10 single point of a reference in our DFT code (1 atoms): 5 s on 8 vCPUs (AMD EPYC).", "G₀W₀ of the host in our DFT code (4 atoms): 14 s on 16 vCPUs (AMD EPYC).", "G₀W₀ of a doped supercell in our DFT code (49 atoms): 62 s on 16 vCPUs (AMD EPYC)."]}